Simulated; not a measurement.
{"formula": "TbFeO3", "space_group": "Pnma", "property": "relaxed structure and ground state", "method": {"name": "PBE", "program": "our DFT code", "in_general": "The crystal is relaxed with density functional theory in our DFT code, a plane-wave PAW code, using PBE, a GGA functional, with spin. DFT starts from a learned potential's guess (PET-MAD or PET-OMat) where that lies near the starting structure, and from the starting structure too where the guess goes far. A few collinear magnetic orders are tried wherever a moment survives, and the relaxation keeps the starting symmetry unless such an order lowers it. All this is at 0 K, for perfectly ordered crystals, without zero-point energy, spin–orbit coupling, a Hubbard U or long-range dispersion forces.", "caveats": ["Holding 4f in the core can leave false steps in formation energy against La and Lu, which keep it in the valence. We haven't measured them in PBE. A frozen 4f shell overstates the lanthanides' contraction. In our r²SCAN tests against measured cells, insulators' volumes were typically 2% too large with Pr or Nd and 1 to 2% too small with Dy to Tm, against 0.5% too large with Y, La or Lu.", "Our PAW files hold the 4f electrons of Tb in the core, as those of a trivalent ion, so its 4f moments and levels are left out unless a method treats that shell by name."]}, "notes": ["Tb is calculated as trivalent, with its 4f electrons held in the core, so their moment and levels are left out. Its PAW file is pslibrary's, regenerated by Quantum ESPRESSO 7.5's atomic code with an added f projector that was set by agreement with VASP.", "Holding 4f in the core can leave false steps in formation energy against La and Lu, which keep it in the valence. We haven't measured them in PBE. A frozen 4f shell overstates the lanthanides' contraction. In our r²SCAN tests against measured cells, insulators' volumes were typically 2% too large with Pr or Nd and 1 to 2% too small with Dy to Tm, against 0.5% too large with Y, La or Lu."], "values": {"volume_Å3_per_atom": 11.52, "density_g_per_cm3": 7.58, "formation_energy_eV_per_atom": -2.415, "band_gap_eV": 0.58, "least_direct_gap_eV": 0.58, "magnetic_order_without_4f_moments": "antiferromagnetic", "net_spin_moment_without_4f_moments_μB_per_formula_unit": 0.0, "largest_atomic_spin_moment_without_4f_moments_μB": 3.54}, "structure": {"cell": {"a": 5.672, "b": 7.653, "c": 5.306}, "sites": [["Tb", "4c", 0.072, 0.25, 0.4799], ["Fe", "4a", 0, 0, 0], ["O", "4c", 0.462, 0.25, 0.6107], ["O", "8d", 0.1945, 0.5567, 0.6942]], "relaxed_in": "PBE", "starting_structure": "a measured one from the Crystallography Open Database", "before_relaxation": {"space_group": "Pnma", "cell": {"a": 5.602, "b": 7.635, "c": 5.326}, "sites": [["Tb", "4c", 0.066, 0.25, 0.4815], ["Fe", "4a", 0, 0, 0], ["O", "4c", 0.458, 0.25, 0.61], ["O", "8d", 0.194, 0.553, 0.692]]}}, "measured": ["Measured at an unlisted temperature: a = 5.602 Å, b = 7.635 Å and c = 5.326 Å (Bertaut et al., Solid State Communications, 1967; COD 1008091). The relaxed volume is 1.1% larger. In the measured cell, the relaxed fractional coordinates put every atom within 0.04 Å of its measured place."], "notes_on_the_results": {"notes": ["Relaxed TbFeO₃: space group Pnma, 20 atoms in the primitive cell, 11.52 Å³ per atom, 7.58 g/cm³", "Neighbours: Tb has 8 O at 2.26 to 2.70 Å [1 more O at 3.19 Å]. Fe has 6 O (4 at 2.01 and 2 at 2.06 Å) [FeO₆ octahedron]. O1 has 2 Fe at 2.01 Å (144° apart) and 2 Tb at 2.26 and 2.32 Å. O2 has 2 Fe at 2.01 and 2.06 Å (145° apart) and 3 Tb (1 at 2.31, 1 at 2.50 and 1 at 2.70 Å). The shortest Tb–Fe distance is 3.09 Å, Tb–Tb 3.74 Å and Fe–Fe 3.83 Å.", "Formation energy: −2.415 eV per atom, from hcp Tb (space group P6_3/mmc), ferromagnetic bcc Fe (space group Im-3m) and O₂ molecules.", "Magnetism: antiferromagnetic, with no net moment. Spins are opposed in all of the Fe–Fe pairs at 3.83 Å and in all at 3.88 Å. The spins form alternating (110) layers, 2.3 Å apart. The pairs that O bridges at over 140° are Fe–O–Fe at 3.83 Å (144°) and 3.88 Å (145°), all opposed. The moments within atomic spheres, whose radii are about 0.4 of each atom's shortest bond and so grow with it, are Fe ±3.54 μB. Tb's 4f moment is left out, since its 4f electrons are held in the core.", "This is the lowest state found from 30 collinear starts. On one structure close to the final one, rougher runs with fewer k-points give the states these energies in meV per Fe, by the share of Fe–Fe pairs that are opposed: this order (all at 3.83 Å and all at 3.88 Å), −235; none at 3.83 Å and all at 3.88 Å, −141; half at 3.83 Å and half at 3.88 Å, −82; none at 3.83 Å and half at 3.88 Å, −61; parallel, 0. With each relaxed and with the full k-points, this state lies 176 meV per Fe below parallel spins. The list leaves out further states, from −51 up. In the list, the states at −141, −82, −61 and 0 are metals.", "Band gap (PBE): 0.58 eV, direct, at the zone-boundary point k = (0, 0.5, 0.5). Here k is in the reciprocal axes of the conventional cell."]}, "run_times": {"this_calculation": ["The learned potential PET-OMat, first guess at the structure, which DFT may not use (20 atoms): 7 s on 4 vCPUs (AMD EPYC).", "Our DFT code, PBE single point, 21 runs (20 atoms): from 8 s (90 k-points, light settings) to 45 s (90 k-points, spin-polarised, light settings) on 4 vCPUs, summing to 9.0 min.", "Our DFT code, PBE single point, 19 runs (spin-polarised): from 11 s to 72 s (both of those: 40 atoms, 48 k-points, light settings) on 16 vCPUs, summing to 6.5 min.", "Our DFT code, PBE relaxation, 3 runs (20 atoms, spin-polarised): from 44 s (90 k-points, 8 steps) to 2.4 min (180 k-points, 11 steps) on 16 vCPUs, summing to 5.0 min.", "Our DFT code, PBE single point with band energies, 2 runs (20 atoms, 180 k-points, spin-polarised): 17 s (bands at 28 k-points) and 27 s (bands at 166 k-points) on 16 vCPUs (AMD EPYC).", "Together these used 3.9 vCPU-hours."]}}